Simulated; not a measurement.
{"formula": "ThNi2P2", "space_group": "Pnma", "property": "Bader charges", "method": {"name": "r²SCAN, with Bader's analysis of the density", "program": "our DFT code", "known_error": "In our tests on over 100 crystals, our DFT code's and VASP's mean charges of an element differed by 0.01 e in the median, and by about 0.3 e at most, in perchlorates, where our DFT code's match a calculation with all the electrons."}, "notes": ["A Bader charge is not an oxidation state: in a salt it's usually smaller, and in an alloy it also counts how the atoms share the space.", "Our own script averages the atoms' charges, and gives any maximum of the density on a bond between two like atoms of a non-metal or metalloid to those atoms.", "Electrons between the atoms, as in an electride, count as an atom's unless the density has a maximum there.", "The values leave out spin–orbit coupling."], "caution": "The crystal's structure or ground state is in some doubt; see the notes after the results.", "structure": {"cell": {"a": 8.335, "b": 3.902, "c": 9.744}, "sites": [["Th", "4c", 0.2414, 0.25, 0.1698], ["Ni", "4c", 0.0421, 0.25, 0.8794], ["Ni", "4c", 0.0824, 0.25, 0.4508], ["P", "4c", 0.3536, 0.25, 0.4501], ["P", "4c", 0.4731, 0.25, 0.8384]], "relaxed_in": "r²SCAN", "starting_structure": "a calculated one from the Materials Project"}, "values": {"mean_charges_e": {"Th": 1.94, "Ni": -0.08, "P": -0.89}, "mean_basin_volumes_Å3": {"Th": 20.4, "Ni": 11.9, "P": 17.5}}, "ground_state": {"method": "r²SCAN", "program": "our DFT code", "energy_above_hull_meV_per_atom": 0, "magnetic_order": "none"}, "notes_on_the_results": {"notes": ["The remaining notes are on the crystal's structure and ground state.", "Learned potentials relaxed some other structures of this formula and put them higher, and DFT didn't calculate them, so one may still be lower."]}, "run_times": {"this_property": ["Our DFT code, r²SCAN single point with Bader charges (20 atoms, 288 k-points): 29 s on 16 vCPUs (AMD EPYC)."]}}